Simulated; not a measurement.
{"formula": "Sc4Co2Pt", "space_group": "R-3m", "property": "magnetic ground state among collinear orders", "method": {"name": "r²SCAN", "program": "dft", "known_error": "On metals of V to Ni other than oxides and halides in our tests, it told rightly whether a magnet has a net moment or is an antiferromagnet in 82 of 96, made strong magnets' net moments 14% too large on average, and gave moments to 13 of 22 that have no magnetic order. Its competing phases and elements may have used any of our builds. Put on one zero, their energies agreed within 0.13 meV per atom in nine of ten, but about one magnetic run in fifty ended in another state."}, "notes": ["The moments are spins alone, and a site's is that within a sphere whose radius is about 0.4 of its atom's shortest bond.", "A label such as Sc2 counts that element's sites, in the structure's order.", "The values with spin–orbit coupling rest on a further run, with no atom moved and the spins started along c. All the others leave it out.", "r²SCAN puts the magnetic metals Cr, Fe and Co too low in energy beside many of their compounds, so one that has been made can seem unstable, most of all where that element is among its competing phases.", "Plain r²SCAN's moments in the antiferromagnetic metals that we tested were about right where the measured ones are large, but 1 to 2 μB too high where those are about 2 μB or less. Plain r²SCAN also gives moments, small or large, to many metals that have no magnetic order."], "caution": "Some of these results are doubtful; see the notes after them.", "structure": {"cell": {"a": 4.466, "c": 21.654}, "sites": [["Sc", "6c", 0, 0, 0.129], ["Sc", "6c", 0, 0, 0.381], ["Co", "6c", 0, 0, 0.2536], ["Pt", "3a", 0, 0, 0]], "relaxed_in": "r²SCAN", "starting_structure": "a calculated one from the Alexandria database"}, "values": {"magnetic_order": "antiferromagnetic", "kind_of_order_is_decided_in_this_method": true, "net_moment_μB_per_formula_unit": 0.0, "site_moments_μB": {"Sc2": [0.03, -0.03], "Co": [0.99, -0.99], "Pt": [0.04, -0.04]}, "with_spin_orbit": {"sizes_of_spin_moments_μB": {"Co": 1.0}}, "without_it_on_the_same_k_points": {"sizes_of_spin_moments_μB": {"Co": 1.0}}, "list_of_orders": [{"order": "the ground state's order (spins opposed in 2/3 of the Co–Co pairs at 4.29 Å and 2/3 at 4.54 Å)", "energy_meV_per_magnetic_atom": -32}, {"order": "spins opposed in 2/3 of the Co–Co pairs at 4.29 Å and 1/3 at 4.54 Å", "energy_meV_per_magnetic_atom": -31}, {"order": "spins opposed in none of the Co–Co pairs at 4.29 Å and all at 4.54 Å", "energy_meV_per_magnetic_atom": -16.4}, {"order": "spins opposed in 1/3 of the Co–Co pairs at 4.29 Å and 1/3 at 4.54 Å (0.6 μB on Co)", "energy_meV_per_magnetic_atom": -3.5}, {"order": "spins opposed in all of the Co–Co pairs at 4.29 Å and all at 4.54 Å (0.6 μB on Co)", "energy_meV_per_magnetic_atom": -2.5}, {"order": "parallel spins on Co (0.4 μB on Co)", "energy_meV_per_magnetic_atom": 0}]}, "ground_state": {"method": "r²SCAN", "program": "dft", "energy_above_hull_meV_per_atom": 133}, "notes_on_the_results": {"notes": ["By their coarse meshes of k-points, the list's energies can be several meV off.", "Spins are opposed in 2/3 of the Co–Co pairs at 4.31 Å and in 2/3 at 4.47 Å. The spins form alternating (110) layers, 2.2 Å apart.", "This is the lowest state found from ten collinear starts. The list's distances and energies, per Co, are from rougher runs with fewer k-points, on the structure relaxed from parallel spins. With the two compared states relaxed and with the full k-points, this state lies 38 meV per Co below the state whose large Co spins are parallel. The list leaves out further states, from −1.6 up."]}}